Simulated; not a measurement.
{"reaction": "Al(OEt)3 → AlH(OEt)2 + MeCHO", "what": "β-Hydride elimination from OEt in triethoxoaluminium, in the gas", "ligands": {"OEt": "ethoxo"}, "about": "Each species is calculated as one uncharged molecule in vacuum, in its lowest form found, whatever its form in a real solid, liquid or vapour. Molecules are chosen to fill series, and some have never been made.", "series": ["β-Hydride elimination from OEt in M(OEt)3, in the gas", "β-Hydride elimination from X in AlX3, in the gas", "β-Hydride elimination from OEt in Al(OEt)Z2, in the gas"], "method": {"program": "The DFT code, in Gaussian basis sets, with all electrons and scalar relativity (X2C).", "structures": "Shapes, conformers and spins were searched with the learned potential OrbMol-v2. The lowest few of each spin were then relaxed in PBE0-D3(BJ), which also gave the harmonic vibrations. That used x2c-TZVPPall on C and H, and the energies' basis on other atoms.", "energies": "Single points on those structures, each with a search for lower electronic states, in x2c-TZVPPall (quadruple zeta from K on) with added diffuse functions, and with no counterpoise correction. Open shells are unrestricted, and so is a singlet where that lowers it. Each species has the spin that is lowest in ωB97M-V, which is the main method. ωB97M(2) is a double hybrid.", "CCSD(T)": "On restricted Hartree–Fock orbitals, in x2c-TZVPPall, plus MP2's change on going to x2c-QZVPPall with added diffuse functions. Hf to Hg instead have cc-pwCVTZ-PP and cc-pwCVQZ-PP, with core potentials. The valence is correlated, with any shells just under it, and the rest is frozen. It isn't extrapolated to a complete basis.", "thermal_terms": "An ideal gas at 1 bar, of rigid rotors with PBE0-D3(BJ)'s unscaled harmonic vibrations. The entropy of modes under about 100 cm⁻¹ is damped by Grimme's formula. Only one conformer counts, so entropies and free energies of floppy molecules are rough. All the methods share these terms, and the spin–orbit shift.", "charges_and_bond_orders": "Intrinsic charges and spin populations come from the DFT code's own form of intrinsic atomic orbitals, and bond orders are Wiberg–Mayer indices in similar orbitals.", "spin_orbit_coupling": "Only degenerate radicals' first-order lowering is counted, from their PBE0 orbitals, or for a free atom from the DFT code's built-in PBE atom."}, "check_against_measurements": "This kind of step is unchecked, as the check had no such case. On 16 measured enthalpies of reductive elimination (of H2, CH4, SiH4 or a halogen, mostly from groups 13 and 14), ωB97M-V is off by a mean of 11 kJ/mol (3.7%), and passes the marks that were set beforehand.", "check_of_the_search": "Of 139 random reactions that were searched again, with 2.5 times the effort and other random starts, 0 of 263 species and 2 of 32 saddles came out over 4 kJ/mol lower. The largest fall in a barrier was 41 kJ/mol (13%). The reaction enthalpies moved by a mean of 0.1 kJ/mol (0.04%). That leaves out 1 whose repeat hadn't ended.", "products_less_reactants": {"enthalpy_at_298_K_kJ_per_mol": {"ωB97M-V": 184.6, "PBE0-D3(BJ)": 188.5, "r²SCAN-D4": 189.6, "ωB97M(2)": 182.0, "CCSD(T)": 187.5}, "agreement": "The 5 values agree on its sign. They span 8 kJ/mol, or 4% of ωB97M-V's.", "its_parts_kJ_per_mol": {"ωB97M-V electronic energy": 205.6, "spin–orbit shift": 0.0, "PBE0-D3(BJ) zero-point energy": -22.1, "heating to 298 K": 1.1}, "PBE0-D3(BJ)_entropy_at_298_K_J_per_mol_K": 178, "ωB97M-V_Gibbs_energy_at_1_bar_kJ_per_mol": {"298 K": 131, "500 K": 92, "700 K": 52}, "D3(BJ)_dispersion's_part_of_PBE0's_value_kJ_per_mol": 7.4}, "barrier": {"path": "One step, in the reactant's spin, in which a hydrogen moves from the ligand's β carbon to the centre, through a four-membered ring. No other mechanism was searched, and one may be faster.", "search": "It's the lowest found in 48 tries with the learned potential OrbMol-v2, refined in PBE0-D3(BJ). Only the potential's own saddle, which lies close by, was followed downhill to both sides.", "check_against_measurements": "This reaction counts as unchecked, as the check had too few cases like it. A check on 9 measured activation energies (of β-hydride elimination from alkyls of B, Al and Ga, and of the decay of SiH4, Si2H6 and GeH4) missed its marks, as only 5 gave a saddle in PBE0. With ωB97M-V added for such saddles, 9 of the same cases give one, and ωB97M-V is off by a mean of 10 kJ/mol (6.3%), and most on Si2H6, whose saddle lies under its products. Its changes between like molecules are 83% off, and too few are clear for a verdict.", "notes": ["In enthalpy the saddle lies below the separate products, so parting those takes more than this barrier."], "from_the_separate_reactants_to_the_saddle_without_tunnelling": {"enthalpy_at_298_K_kJ_per_mol": {"ωB97M-V": 162.3, "PBE0-D3(BJ)": 158.8, "r²SCAN-D4": 149.6, "ωB97M(2)": 165.7, "CCSD(T)": 170.0}, "agreement": "The 5 values agree on its sign. They span 20 kJ/mol, or 13% of ωB97M-V's.", "its_parts_kJ_per_mol": {"ωB97M-V electronic energy": 180.7, "spin–orbit shift": 0.0, "PBE0-D3(BJ) zero-point energy": -17.5, "heating to 298 K": -0.9}, "PBE0-D3(BJ)_entropy_at_298_K_J_per_mol_K": -1, "ωB97M-V_Gibbs_energy_at_1_bar_kJ_per_mol": {"298 K": 163, "500 K": 162, "700 K": 160}, "D3(BJ)_dispersion's_part_of_PBE0's_value_kJ_per_mol": -2.5}, "saddle_in_PBE0-D3(BJ)": {"imaginary_wavenumber_cm⁻¹": 300, "breaking": [{"bond": "C–H", "length_Å": 2.045, "order": 0.15}, {"bond": "Al–O", "length_Å": 1.934, "order": 0.34}], "forming": [{"bond": "Al–H", "length_Å": 1.648, "order": 0.62}], "moving_hydrogen's_intrinsic_charge_e": -0.27, "centre's_intrinsic_charge_e": 1.24, "atoms_Å": "Al 0.000 0.000 0.000; C 3.268 1.095 0.514; C 2.531 1.010 -0.808; O 1.146 1.068 -0.652; H 3.007 0.254 1.161; H 4.349 1.083 0.358; H 3.004 2.014 1.040; H 2.838 1.846 -1.448; H 2.822 0.089 -1.332; C -1.770 0.186 -2.799; C -2.305 0.716 -1.484; O -1.643 0.180 -0.374; H -0.719 0.458 -2.924; H -2.328 0.603 -3.641; H -1.852 -0.902 -2.837; H -2.230 1.811 -1.474; H -3.370 0.472 -1.394; C 1.586 -2.853 1.419; C 0.479 -2.258 0.643; O 0.647 -1.755 -0.490; H 1.415 -2.722 2.488; H 2.547 -2.442 1.119; H 1.577 -3.931 1.215; H -0.539 -2.466 0.998; H 0.163 -0.463 1.573"}}, "rates": {"method": "Transition-state theory for this one path, with no tunnelling or recrossing. It's capped where the step or its reverse would outrun the collisions of hard spheres 5 Å across. It's the forward rate alone, in the high-pressure limit, so a small molecule at a reactor's pressure can be far slower, and a surface far faster. The rates aren't checked against measurements, and an error of 10 kJ/mol changes one 8-fold at 300 °C. The methods share their entropies, whose error can be tenfold too, and isn't in the spread.", "200 °C": {"log10_of_the_rate_per_s": {"ωB97M-V": -4.9, "PBE0-D3(BJ)": -4.5, "r²SCAN-D4": -3.5, "ωB97M(2)": -5.3, "CCSD(T)": -5.7}, "spread_across_methods_in_powers_of_ten": 2.2, "in_ωB97M-V": {"set_by": "the saddle", "ΔH_kJ_per_mol": 162, "log10_of_the_prefactor_of_exp(−ΔH/RT)_per_s": 13.1}}, "300 °C": {"log10_of_the_rate_per_s": {"ωB97M-V": -1.6, "PBE0-D3(BJ)": -1.3, "r²SCAN-D4": -0.5, "ωB97M(2)": -1.9, "CCSD(T)": -2.3}, "spread_across_methods_in_powers_of_ten": 1.9, "in_ωB97M-V": {"set_by": "the saddle", "ΔH_kJ_per_mol": 163, "log10_of_the_prefactor_of_exp(−ΔH/RT)_per_s": 13.2}}, "400 °C": {"log10_of_the_rate_per_s": {"ωB97M-V": 0.7, "PBE0-D3(BJ)": 1.0, "r²SCAN-D4": 1.7, "ωB97M(2)": 0.4, "CCSD(T)": 0.1}, "spread_across_methods_in_powers_of_ten": 1.6, "in_ωB97M-V": {"set_by": "the saddle", "ΔH_kJ_per_mol": 163, "log10_of_the_prefactor_of_exp(−ΔH/RT)_per_s": 13.3}}}, "species": [{"species": "Al(OEt)3", "name": "triethoxoaluminium", "formula": "C6H15AlO3", "spin": "singlet", "starts_relaxed": {"by the learned potential": 48, "by DFT, until clearly higher": 3}, "in_PBE0-D3(BJ)": {"bonds_to_the_centre": [{"ligand": "OEt", "count": 3, "distances_Å": {"Al–O": 1.681}, "bond_order": 0.79, "relaxed_force_constant_N_per_m": 406, "ligand's_intrinsic_charge_e": -0.49}], "angles_degrees": {"O–Al–O": [120]}, "centre's_charge_e": {"intrinsic": 1.46, "Bader": 2.52}, "dipole_moment_D": 0.33, "highest_filled_level_eV": -7.86, "orbital_gap_eV": 7.45, "zero_point_energy_kJ_per_mol": 557.6, "entropy_at_298_K_J_per_mol_K": 498, "strongest_harmonic_infrared_bands_[cm⁻¹,km/mol]": [[775, 151], [1177, 171], [1206, 842], [3014, 214], [3122, 184]], "atoms_Å": "Al 0.000 0.000 0.000; C 3.051 0.035 -1.474; C 2.392 1.256 -0.869; O 0.999 1.114 -0.765; H 2.645 -0.167 -2.467; H 4.129 0.186 -1.570; H 2.886 -0.842 -0.844; H 2.826 1.460 0.117; H 2.590 2.134 -1.493; C -2.267 0.768 -2.423; C -2.496 0.953 -0.939; O -1.670 0.118 -0.168; H -1.240 1.032 -2.688; H -2.941 1.404 -3.002; H -2.446 -0.270 -2.711; H -2.333 2.003 -0.668; H -3.535 0.716 -0.689; C -0.558 -3.284 0.720; C 0.101 -2.293 1.655; O 0.665 -1.209 0.963; H -0.961 -4.133 1.278; H 0.164 -3.663 -0.006; H -1.382 -2.811 0.181; H -0.630 -1.936 2.390; H 0.904 -2.784 2.214"}}, {"species": "AlH(OEt)2", "name": "diethoxohydridoaluminium", "formula": "C4H11AlO2", "spin": "singlet", "starts_relaxed": {"by the learned potential": 32, "by DFT, until clearly higher": 3}, "in_PBE0-D3(BJ)": {"bonds_to_the_centre": [{"ligand": "H", "count": 1, "distances_Å": {"Al–H": 1.563}, "bond_order": 0.91, "relaxed_force_constant_N_per_m": 230, "ligand's_intrinsic_charge_e": -0.23}, {"ligand": "OEt", "count": 2, "distances_Å": {"Al–O": 1.684}, "bond_order": 0.81, "relaxed_force_constant_N_per_m": 401, "ligand's_intrinsic_charge_e": -0.49}], "angles_degrees": {"H–Al–O": [118, 119], "O–Al–O": [123]}, "centre's_charge_e": {"intrinsic": 1.21, "Bader": 2.41}, "dipole_moment_D": 1.95, "highest_filled_level_eV": -7.9, "orbital_gap_eV": 7.54, "zero_point_energy_kJ_per_mol": 389.7, "entropy_at_298_K_J_per_mol_K": 414, "strongest_harmonic_infrared_bands_[cm⁻¹,km/mol]": [[486, 147], [764, 158], [1206, 186], [1220, 319], [2004, 133]], "atoms_Å": "Al 0.000 0.000 0.000; H -0.876 -0.249 -1.270; C 1.208 -2.400 2.696; C 0.366 -1.148 2.599; O -0.203 -1.018 1.326; H 0.606 -3.281 2.466; H 1.618 -2.513 3.702; H 2.041 -2.364 1.990; H 0.978 -0.271 2.850; H -0.443 -1.188 3.337; C 3.276 0.888 0.946; C 2.074 1.802 0.839; O 1.091 1.282 -0.012; H 4.043 1.330 1.585; H 3.708 0.711 -0.040; H 2.995 -0.077 1.376; H 1.658 1.986 1.839; H 2.385 2.774 0.443"}}, {"species": "MeCHO", "name": "acetaldehyde", "formula": "C2H4O", "smiles": "CC=O", "spin": "singlet"}], "run_times": ["search over shapes, conformers and spins, with the learned potential OrbMol-v2, 3 runs (7 to 25 atoms): 18 to 155 s each on 4 vCPUs (AMD EPYC, Intel Xeon).", "PBE0-D3(BJ) relaxations and vibrations, in the DFT code, 2 runs (18 to 25 atoms): 163 to 287 s each on 8 vCPUs (AMD EPYC).", "single points in four functionals, with PBE0's charges and bond orders, in the DFT code, 3 runs (18 to 25 atoms): 72 to 148 s each on 8 vCPUs (AMD EPYC).", "PBE0-D3(BJ) relaxations and vibrations, in the DFT code (7 atoms): 23 s on 4 vCPUs (AMD EPYC).", "single points in four functionals, with PBE0's charges and bond orders, in the DFT code (7 atoms): 18 s on 4 vCPUs (AMD EPYC).", "CCSD(T) in a triple-zeta basis, and MP2 in a quadruple-zeta one, in the DFT code, 2 runs (25 atoms): 22 to 25 s each on one H200.", "CCSD(T) in a triple-zeta basis, and MP2 in a quadruple-zeta one, in the DFT code (18 atoms): 184 s on 16 vCPUs (AMD EPYC).", "CCSD(T) in a triple-zeta basis, and MP2 in a quadruple-zeta one, in the DFT code (7 atoms): 10 s on 4 vCPUs (AMD EPYC).", "search for the saddle point, with the learned potential OrbMol-v2 (25 atoms): 1,125 s on 4 vCPUs (AMD EPYC).", "PBE0-D3(BJ) saddle search and vibrations, in the DFT code (25 atoms): 142 s on 8 vCPUs (AMD EPYC)."]}